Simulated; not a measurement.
{"formula": "CsRbAuP", "space_group": "P2_1/m", "property": "spin–orbit splittings at the band edges", "method": {"name": "r²SCAN with spin–orbit coupling", "program": "dft", "known_error": "In our tests on 11 semiconductors with no atom heavier than tellurium, r²SCAN's split-off energies were typically 5% under the measured ones (in Carrier and Wei, arXiv:cond-mat/0403409), while its gaps are usually too narrow, and its spin splittings have had only one test against measurement (Sakano et al., arXiv:1205.3005)."}, "notes": ["The bands, and so the gap, were made self-consistent with spin–orbit coupling, with no atom moved.", "The crystal has an inversion, which with time reversal keeps every level twofold, so no band's spins are split.", "Coordinates of k are in the reciprocal axes of the conventional cell."], "caution": "The crystal's structure or ground state is in some doubt; see the notes after the results.", "structure": {"cell": {"a": 6.679, "b": 6.398, "c": 6.337, "beta": 108.69}, "sites": [["Cs", "2e", 0.1742, 0.25, 0.5433], ["Rb", "2e", 0.504, 0.25, 0.1923], ["Au", "2a", 0, 0, 0], ["P", "2e", 0.7487, 0.25, 0.7855]], "relaxed_in": "r²SCAN+rVV10", "starting_structure": "a calculated one from the Open Quantum Materials Database"}, "values": {"r²SCAN_gap_without_the_coupling_eV": 0.93, "r²SCAN_gap_with_the_coupling_eV": 0.87, "valence_top_at": "Γ", "conduction_bottom_at": "zone-boundary point k = (0.5, 0, 0)", "valence_spin_splitting_meV": 0, "valence_spin_splitting_coefficient_α_eV_Å": 0, "conduction_spin_splitting_meV": 0, "conduction_spin_splitting_coefficient_α_eV_Å": 0}, "ground_state": {"method": "r²SCAN+rVV10", "program": "dft", "energy_above_hull_meV_per_atom": 3, "magnetic_order": "none"}, "notes_on_the_results": {"notes": ["Without the coupling, neither edge is a threefold level that lies clear of the other bands, so no split-off energy is given.", "The remaining notes are on the crystal's structure and ground state.", "At its size, the gap in r²SCAN+rVV10 is typically 20 to 40% too narrow, by our tests, and can be under half the real one."]}, "run_times": {"this_property": ["r²SCAN single point, 2 runs (8 atoms): 17 s (36 k-points) and 23 s (150 k-points) on 4 vCPUs (Intel Xeon).", "r²SCAN single point with band energies (8 atoms, 36 k-points, bands at 114 k-points): 17 s on 16 vCPUs (Intel Xeon).", "r²SCAN single point with band energies, 2 runs (8 atoms, 36 k-points): 10 s (bands at 10 k-points) and 27 s (bands at 21 k-points) on 4 vCPUs (Intel Xeon).", "r²SCAN+SOC single point with band energies (8 atoms, 36 k-points, with a search for the band edges over many further k-points): 10 s on 16 vCPUs (Intel Xeon).", "Together these used 12 vCPU-minutes."]}}